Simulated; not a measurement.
{"formula": "K2Na2ThSe4", "space_group": "C2/m", "property": "orbital make-up of the electronic states", "method": {"name": "r²SCAN+rVV10, with Löwdin's projections of the states", "program": "our DFT code", "known_error": "In our tests on 61 crystals, our DFT code and VASP agreed within 0.05 eV on a centre and 1 point on a share nine times in ten, but another choice of orbitals often changes a share by 10 to 60% of itself, and typically moves a centre by 0.1 eV, or by 0.3 for an early metal's d and 0.7 for a metal's p."}, "notes": ["Our DFT code projects the states on free atoms' orbitals, made orthogonal by Löwdin's method, and our own script averages over energy, so counts and shares are approximate.", "A shell's centre is the mean energy of the middle 80% of its filled states, over all its element's atoms, and its marks are the means around their 10% and 90% points. Its count includes its share of the bonds, so a formally empty shell has one too.", "Energies are from the valence-band top, and states are counted down to −12 eV, or −17 for K 3p, Th 6d and Se 4p. A shell may have gaps between its marks, so its centre is a mean and needn't be a level. Weight in a distant band can pull a mark far out, and the centre too.", "The shares of the highest filled and the lowest empty state are means over any states that are degenerate with them. Those within 0.3 eV can differ, since a flatter band nearby can outweigh that state.", "In reality the 5f states of Th are much changed by spin–orbit coupling and by correlation, which are left out, so their figures are only a rough guide.", "The rest of the states lies in shells that aren't named, such as most elements' outer s, or in no orbital, as between the atoms. Most metals' empty p shells aren't projected on, so their neighbours' counts and shares take in part of that weight.", "The d shell of Th is wide enough to take in part of the neighbours' states, so its weight in the filled states can be too high.", "The f shell of Th is empty in the free atom, so its count is mixed in from other states, and its weight in the filled states depends much on the projection.", "r²SCAN puts the empty f levels of Th too low, so their share of the lowest empty states can be too high.", "These states are calculated without spin–orbit coupling, which would split Se 4p, Th 5f and Th 6d.", "The remaining notes are on the crystal's structure and ground state.", "The gap in r²SCAN+rVV10 is typically 20 to 30% too narrow, by our tests."], "structure": {"cell": {"a": 15.258, "b": 4.451, "c": 11.037, "beta": 127.64}, "sites": [["K", "4i", 0.175, 0, 0.7909], ["Na", "4i", 0.3494, 0, 0.6205], ["Th", "2a", 0, 0, 0], ["Se", "4i", 0.2173, 0, 0.2929], ["Se", "4i", 0.4302, 0, 0.103]], "relaxed_in": "r²SCAN+rVV10", "starting_structure": "a calculated one from the Alexandria database"}, "values": {"filled_shells": {"K 3p": {"electrons_per_atom": 6.0, "centre_eV": -13.09, "lower_mark_eV": -13.2, "upper_mark_eV": -13.0}, "Th 6d": {"electrons_per_atom": 2.2, "centre_eV": null, "lower_mark_eV": null, "upper_mark_eV": -1.0}, "Th 5f": {"electrons_per_atom": 0.6, "centre_eV": -0.7, "lower_mark_eV": -3.1, "upper_mark_eV": -0.2}, "Se 4p": {"electrons_per_atom": 5.0, "centre_eV": -1.06, "lower_mark_eV": -2.1, "upper_mark_eV": -0.2}}, "shares_within_0.3_eV_of_the_valence_band_top_percent": {"Se 4p": 93, "Th 5f": 3, "Th 6d": 1, "the rest": 2}, "shares_within_0.3_eV_of_the_conduction_band_bottom_percent": {"Th 6d": 61, "Th 5f": 8, "Se 4p": 7, "the rest": 24}, "shares_of_the_highest_filled_state_percent": {"Se 4p": 92, "Th 5f": 6, "the rest": 1}, "shares_of_the_lowest_empty_state_percent": {"Th 6d": 74, "Se 4p": 7, "the rest": 20}}, "ground_state": {"method": "r²SCAN+rVV10", "program": "our DFT code", "energy_above_hull_meV_per_atom": 56, "magnetic_order": "none"}, "notes_on_the_results": {"notes": ["Part of Th 6d lies far down, among the s bands, which pull its lower mark down to −10.8 eV, and can pull its centre too, which comes out at −2.62 eV, so neither is given as a value.", "The highest energy at which K 3p holds most of the states is −12.97 eV, and the next band begins 1.25 eV above that."]}, "run_times": {"this_property": ["Our DFT code, r²SCAN+rVV10 single point with density of states (9 atoms, 6×6×6 k-mesh, 14×14×14 k-mesh for the density of states): 2.9 min on 16 vCPUs (Intel Xeon)."]}}